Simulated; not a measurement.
{"formula": "Tl5LaSe4", "space_group": "C2/m", "property": "refractive index and optical absorption", "method": {"name": "r²SCAN+rVV10 by independent particles, moved to HSE06's gap, without excitons, local fields, phonons or spin–orbit coupling", "program": "dft", "known_error": "In our tests on 54 crystals with direct gaps over 1.2 eV, it missed the refractive index measured below the gap by 3% on average, while Abbe numbers were about a quarter too high, and absorption near the edge was often only half the measured."}, "notes": ["If p, d or f levels of Tl form a band edge, spin–orbit coupling mixes them, which can shrink the spread between polarisations. r²SCAN+rVV10 misplaces the f levels of La, so the transitions from or to them are unreliable.", "Coordinates of k are in the reciprocal axes of the conventional cell.", "The remaining notes are on the crystal's structure and ground state.", "Without spin–orbit coupling, a narrow gap in r²SCAN+rVV10 of a compound of Sb, Te, Hg or Tl can be too wide as well as too narrow.", "With spin–orbit coupling a gap in r²SCAN+rVV10 is usually too narrow, so it needn't be nearer the real one than the gap without."], "caution": "Some of these results are doubtful; see the notes after them.", "structure": {"cell": {"a": 18.867, "b": 4.41, "c": 8.484, "beta": 116.79}, "sites": [["Tl", "2a", 0, 0, 0], ["Tl", "4i", 0.2898, 0, 0.1829], ["Tl", "4i", 0.3511, 0, 0.7172], ["La", "2c", 0, 0, 0.5], ["Se", "4i", 0.1654, 0, 0.5393], ["Se", "4i", 0.4536, 0, 0.2282]], "relaxed_in": "r²SCAN+rVV10", "starting_structure": "a calculated one from the Alexandria database"}, "values": {"refractive_index_at_long_wavelengths": 3.19, "electronic_permittivity": 10.2, "refractive_index_at_589_nm": 3.94, "refractive_index_at_589_nm_by_polarisation": {"at 5° from a": 3.81, "along b": 3.93, "nearly perpendicular to the ab plane": 4.09}, "birefringence_at_long_wavelengths": 0.136, "birefringence_at_589_nm": 0.282, "abbe_number": null, "onset_of_direct_absorption_at_1_per_μm_eV": 1.7, "onset_above_band_gap_eV": 0.9, "onset_of_direct_absorption_at_10_per_μm_eV": 1.91, "direct_absorption_at_589_nm_per_μm": 14, "efficiency_of_an_ideal_solar_cell_0.5_μm_thick_by_direct_absorption_percent": 10.4}, "ground_state": {"method": "r²SCAN+rVV10", "program": "dft", "energy_above_hull_meV_per_atom": 18, "magnetic_order": "none"}, "notes_on_the_results": {"notes": ["Every transition is moved up by 0.18 eV, which makes the least direct gap 1.65 eV, as in HSE06. The band gap in HSE06 is 0.80 eV, and without phonons nothing is absorbed between the two.", "The transition across r²SCAN+rVV10's least direct gap, at the zone-boundary point k = (1, 0, −0.5), is allowed: its Kane energy 2|p|²/m is 1.26 eV, as a mean over polarisations.", "Some polarisation reaches 1 per μm at 1.69 eV, and at 1.79 eV all of them do, a spread of 0.10 eV. The first polarisation lies along b and the last nearly perpendicular to the bc plane, 90° apart.", "Up to 9 eV, the mean ε₂, smoothed by 0.1 eV, has a peak of 17 at 3.6 eV.", "Light of 589 nm lies above the direct gap, so the index there is the real part of a complex one, which we haven't tested and which can change fast with the wavelength. The mean index doesn't rise from 656 nm to 486, where it is 4.01 and 3.96, so it has no Abbe number.", "Sunlight (AM1.5G) offers 54.3 mA/cm² above the band gap of 0.80 eV, of which a film 500 nm thick on a mirror, with no reflection at its front, absorbs 22.6 by direct transitions. With only the radiative loss of a perfect absorber with that gap, a film's efficiency would be 10.4%. With so indirect a gap a real film also absorbs with a phonon's help, as silicon does, and could be far more efficient.", "Spin–orbit coupling, which is left out, narrows the least direct gap by 0.25 eV, and may move the onsets by as much. A solar cell's efficiency could be far from this one.", "The onsets share the error of HSE06's gap. In our tests on 27 semiconductors to which it gave under 1 eV, HSE06 missed the measured gap by 0.2 eV on average."]}, "run_times": {"this_property": ["HSE06 single point with band energies (10 atoms, 48 k-points, bands at 7 k-points): 37 s on 16 vCPUs (Intel Xeon).", "r²SCAN+rVV10 single point with independent-particle optics (10 atoms, 135 k-points, 137 bands, k·p interpolation between the k-points): 37 s on 16 vCPUs (Intel Xeon).", "r²SCAN+rVV10 single point with independent-particle optics (10 atoms, 135 k-points, 1 k-point for the optics, 29 empty bands): 18 s on 16 vCPUs (Intel Xeon).", "Together these used 25 vCPU-minutes."]}}